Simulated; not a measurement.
{"step": "SiHCl3* → SiCl3* + H*", "face": "PtSi(011)", "about": "Part of a network of reactions for the thermal atomic layer deposition of PtSi on itself. The slab was cut from the crystal at rev-vdW-DF2's lattice (a = 5.657, b = 3.626, c = 5.967 Å), and is 8.2 Å thick, with its lowest 50% of atoms held and Si outermost. In rev-vdW-DF2 it had the lowest surface energy of 37 endings of 9 low-index faces that aren't polar, each in its smallest cell, at chemical potentials midway between those of the film's equilibria with its two neighbouring solids. In rev-vdW-DF2's tests of this slab with Cl, CO and an adatom, a finer k-mesh than the energies' moved an energy of adsorption by up to 0.02 eV (1.4%), and more held layers by 0.11 eV (9.7%), where the percentages are of those energies' mean size.", "method": "Plane-wave PAW DFT in our DFT code. rev-vdW-DF2 made the structures and vibrations, from starts that learned potentials proposed, and r²SCAN+rVV10, optB88-vdW and RPBE are single points on those structures. optB88-vdW is close kin to rev-vdW-DF2, so their agreement shows little, and RPBE has no dispersion, so it binds large fragments too weakly. A star marks what is adsorbed. Each fragment is alone in its cell on a clean face, where a film that grows is crowded and rough. Energies are electronic, with no zero-point energy unless they say so. The slab is Pt48Si48, with its lowest 48 atoms held, in a cell of 1.58 nm² by 27.5 Å, with a dipole correction. Its k-mesh is 2×2 shifted for structures and 2×2 shifted for energies, which are extrapolated from a Gaussian smearing of 0.2 eV. Each energy had a search for lower electronic states. rev-vdW-DF2's also tested for a magnet, and the other methods have spin only where it found one. Wavenumbers are with the slab held still, so by the reduced mass the stretch of a bond to one of its atoms is too low, by up to about half where that atom is much the lighter. Reactants and products are each at their lowest found, and apart, from runs that aren't among those timed here. For a metal complex that any cycle doses, a whole silane, H2, O2, O3 and N2O, that is only among the forms in which it lands from the gas. Free molecules and solids were relaxed in rev-vdW-DF2 too, in cells and meshes of their own, and each method has one cutoff for them and the slab. Atoms count as bonded within 1.22 times the sum of their covalent radii plus 0.1 Å, and hollows of different stacking aren't told apart.", "search": "The learned potential PET-MAD began 36 scans and 80 guesses with the bonds half made, and refined the lowest, which it also tried at 24 other places. Another learned potential climbed from 32 copies of the lowest tops. DFT tried 4 of the lowest paths, and a lower one may exist. Moves between sites and conformers are taken to be faster than the step. One calculator jumped between all these structures, which is the likely cause of any warning on its trajectory's energy.", "known_errors": ["Against 15 barriers of small molecules on Ru, Rh, Ir and NiAl, derived from measurements (three are those of functionals that match molecular beams, one of them RPBE), the mean absolute error was 0.41 eV (46% of the mean size) in rev-vdW-DF2, 0.50 (55%) in r²SCAN+rVV10, 0.35 (39%) in optB88-vdW and 0.16 (18%) in RPBE. On average rev-vdW-DF2 put the 7 from the gas 0.56 eV (77%) too low, the 5 splittings on the surface 0.29 eV (31%) too low and the 3 recombinations 0.28 eV (22%) too high. In rev-vdW-DF2, 29 differences between them of over 0.2 eV (0.87 on average) were 58% off, and 86% had the right sign. So rev-vdW-DF2 missed our pass mark (0.2 eV and 25%, with differences under 50% off and 85% right in sign). RPBE met it. Trends between faces are barely tested. No measured case had a halogen, a precursor or a large ligand, or was on Mo or a silicide.", "A random 162 steps were searched again on PET-MAD alone, about three times as hard and from another seed. In rev-vdW-DF2 its top was over 0.1 eV lower (about 14% of a typical barrier) in 24, and that much higher in 11. Only 10 of the lower ones were converged saddles that lead to the products, and those were at most 0.5 eV lower.", "As a test of the program alone, VASP made r²SCAN+rVV10 single points on the same structures for 1099 steps of smaller fragments without spin. Its barriers differed from our DFT code's by a mean 0.004 eV (0.6% of their mean size), and by at most 0.03."], "outcome": "The top is a saddle that was converged on DFT's forces, with a negative curvature along its mode. DFT relaxations from its two sides gave the structures before and after it. Those could stop at 0.05 eV/Å, so either may be a shelf and no true minimum.", "top_above_the_reactants_eV": {"rev-vdW-DF2": 0.31, "r²SCAN+rVV10": 0.29, "optB88-vdW": 0.38, "RPBE": 0.34, "range": "0.09 eV, 27% of their mean size (0.09 eV without RPBE)"}, "top_above_the_free_molecule_eV": {"rev-vdW-DF2": -0.07, "r²SCAN+rVV10": -0.12, "optB88-vdW": -0.11, "RPBE": 0.57, "range": "0.69 eV, 317% of their mean size (0.05 eV without RPBE)", "signs": "differ, but only by RPBE's"}, "reaction_energy_eV": {"rev-vdW-DF2": -1.34, "r²SCAN+rVV10": -1.62, "optB88-vdW": -1.28, "RPBE": -1.25, "range": "0.37 eV, 27% of their mean size (0.34 eV without RPBE)", "signs": "agree"}, "rates": {"about": "By transition-state theory, at kT/h over the highest in free energy of the top and the two sides, with no tunnelling, diffusion or count of equivalent paths. Where two fragments meet, a constant is per site, and is to be multiplied by both coverages. The adsorbate's atoms vibrate harmonically on a rigid slab, with imaginary modes and those under 50 cm⁻¹ raised to that, which understates the entropy of what is loosely bound.", "°C": [200, 300, 400], "forward": {"rev-vdW-DF2_zero_point_change_to_the_top_eV": -0.09, "rev-vdW-DF2_prefactor_over_the_top_at_300_°C_per_s": "7.3e+11", "log10_rate_constant_per_s": {"rev-vdW-DF2": [9.5, 9.9, 10.2], "r²SCAN+rVV10": [9.6, 10.0, 10.3], "optB88-vdW": [8.7, 9.2, 9.7], "RPBE": [9.1, 9.6, 10.0], "range": [0.9, 0.8, 0.6], "range_without_RPBE": [0.9, 0.8, 0.6]}}, "backward": {"rev-vdW-DF2_zero_point_change_to_the_top_eV": -0.06, "rev-vdW-DF2_prefactor_over_the_top_at_300_°C_per_s": "4.6e+12", "log10_rate_constant_per_s": {"rev-vdW-DF2": [-4.3, -1.3, 0.8], "r²SCAN+rVV10": [-7.0, -3.6, -1.1], "optB88-vdW": [-4.4, -1.4, 0.7], "RPBE": [-3.7, -0.8, 1.2], "range": [3.3, 2.8, 2.3], "range_without_RPBE": [2.7, 2.3, 1.9]}}, "from_the_gas": {"about": "Of an ideal gas that is trapped at every collision, and then either leaves or takes this step, on 15 sites a nm².", "collisions_per_site_and_s_at_10_Pa": [6900.0, 6300.0, 5800.0], "log10_chance_per_collision": {"rev-vdW-DF2": [-3.1, -3.1, -3.1], "r²SCAN+rVV10": [-2.4, -2.6, -2.7], "optB88-vdW": [-2.6, -2.8, -2.8], "RPBE": [-9.9, -8.7, -7.9], "range": [7.5, 6.1, 5.2], "range_without_RPBE": [0.7, 0.5, 0.4]}}}, "in_rev-vdW-DF2": {"apart": {"SiHCl3*": "no bond to the slab", "SiCl3*": "Si to 1 Si", "H*": "H to 1 Si"}, "along_the_path": {"before": {"eV_against_the_top_on_the_structures_mesh": -0.24, "parting_Si2–H3_Å": 1.48, "bonded": "no bond to the slab"}, "top": {"eV_against_the_top_on_the_structures_mesh": 0.0, "parting_Si2–H3_Å": 1.63, "bonded": "Si to 1 Si"}, "after": {"eV_against_the_top_on_the_structures_mesh": -1.64, "parting_Si2–H3_Å": 4.17, "bonded": "Si to 1 Si; H to 1 Si"}}, "at_the_top": {"bonds_to_the_slab_Å": {"Si2–Si(s)": [2.71]}, "own_bonds_Å": {"Cl1–Si2": 2.09, "Si2–H3": 1.63, "Si2–Cl4": 2.08, "Si2–Cl5": 2.09}, "bader_charge_e": -0.28, "bader_charges_e": {"Cl1": -0.72, "Si2": 2.39, "H3": -0.49, "Cl4": -0.72, "Cl5": -0.73}, "work_function_eV": {"clean": 5.07, "with_it": 5.56}, "largest_move_of_a_slab_atom_Å": 0.14, "wavenumbers_cm-1": "100i 17 21 34 85 99 152 177 206 372 484 512 656 765 1163", "structure_Å": "Cl1 0.00 0.00 4.11; Si2 -0.74 -1.13 2.51; H3 0.38 -0.49 1.52; Cl4 -0.53 -3.08 3.20; Cl5 -2.74 -0.54 2.48; Si(s) -1.05 -2.15 0.01"}}, "notes": ["SiHCl3* is taken as it lands from the gas, with no full bond from its Si to the slab. A form with one may be much lower, and may be the one in which it lands on another face.", "In RPBE the reactant lies above the free molecule at this structure, so that method's rates here mean little."], "run_times": ["a search for a fragment's poses with the learned potential PET-MAD (101 atoms): 455 s on 16 vCPUs (AMD EPYC).", "a search for a step's saddles with the learned potential PET-MAD (101 atoms): 3,346 s on 16 vCPUs (AMD EPYC).", "rev-vdW-DF2 search for a saddle and its ends in our DFT code, with the learned potential PET-MAD choosing the steps, 2 runs (101 atoms): 999 to 3,887 s each on 16 vCPUs (Intel Xeon).", "rev-vdW-DF2 relaxation of a slab in our DFT code (96 atoms): 43 s on 16 vCPUs (AMD EPYC).", "rev-vdW-DF2 single point on a slab in our DFT code, with a search for lower electronic states, 3 runs (96 to 101 atoms): 36 to 480 s each on 16 vCPUs (AMD EPYC, Intel Xeon).", "r²SCAN+rVV10 single point on a slab in our DFT code, with a search for lower electronic states, 2 runs (96 to 101 atoms): 139 to 254 s each on 16 vCPUs (AMD EPYC, Intel Xeon).", "optB88-vdW single point on a slab in our DFT code, with a search for lower electronic states, 2 runs (96 to 101 atoms): 39 to 98 s each on 16 vCPUs (AMD EPYC, Intel Xeon).", "RPBE single point on a slab in our DFT code, with a search for lower electronic states, 2 runs (96 to 101 atoms): 25 to 50 s each on 16 vCPUs (AMD EPYC).", "searches for saddles and their ends with a learned potential, and not DFT (101 atoms): 19 s on one shared H100.", "rev-vdW-DF2 force constants of an adsorbate by finite differences in our DFT code (101 atoms): 703 s on 16 vCPUs (AMD EPYC)."]}